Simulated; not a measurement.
{"formula": "Rb2KYF6", "space_group": "P2_1/c", "property": "Seebeck coefficient against doping and temperature", "of": {"carriers": "electrons"}, "method": {"name": "Boltzmann equation at a constant relaxation time, on HSE06's bands with spin–orbit coupling, as our own script fitted them to its levels and r²SCAN's", "program": "The DFT code and BoltzTraP2 26.3.1", "known_error": "In our only tests with gaps over 1 eV in r²SCAN, on three oxides and TiCoSb, whose gaps reach 2.2 eV, it fell short of all 14 measured coefficients, typically by a third. Our checks add no k-points between the lines that a note describes, so a value can occasionally be off by several times what they show, above all where many bands cross near an edge, as in a supercell."}, "notes": ["Each mass is that of one parabolic band with as many electrons and the same conductivity or Seebeck coefficient.", "The values without an axis are for grains of all orientations side by side. In so low a symmetry the axes are the conductivity's principal ones, which are found anew at each doping and temperature.", "While one sign of carrier conducts, the coefficient depends on how the relaxation time changes with energy, and not on its length. The second set of values has scattering in proportion to the density of states, which in doped crystals missed measurements by more, nearly always falling short, and sometimes had the wrong sign.", "The highest power factor is sought among the dopings of 10¹⁷ to 10²¹ per cm³ that give the coefficient the carriers' own sign, and leave the Fermi level within 0.5 eV of the gap.", "Doping only moves the Fermi level in the static crystal's bands, which is crude at 10²¹ per cm³. Phonon drag and polarons are left out, and whether the crystal can be so doped or so heated isn't calculated.", "The remaining notes are on the crystal's structure and ground state.", "The gap of a halide in r²SCAN is typically 25 to 35% too narrow, by our tests."], "structure": {"cell": {"a": 6.472, "b": 6.643, "c": 11.202, "beta": 124.93}, "sites": [["Rb", "4e", 0.2349, 0.0454, 0.7482], ["K", "2a", 0, 0, 0], ["Y", "2d", 0.5, 0, 0.5], ["F", "4e", 0.1891, 0.1864, 0.4582], ["F", "4e", 0.2633, 0.7349, 0.4456], ["F", "4e", 0.3643, 0.0376, 0.2735]], "relaxed_in": "r²SCAN", "starting_structure": "a calculated one from the Materials Project"}, "values": {"net_doping_per_cm3": [1e+18, 1e+19, 1e+20, 1e+21], "seebeck_coefficient_microvolt_per_K": {"300 K": [-413, -221, -73, null], "600 K": [-503, -307, -131, null], "900 K": [-556, -359, -174, null]}, "seebeck_coefficient_with_scattering_by_density_of_states_microvolt_per_K": {"300 K": [-368, -181, -49, null], "600 K": [-457, -263, -96, null], "900 K": [-509, -313, -133, null]}, "seebeck_coefficient_by_axis_microvolt_per_K": {"best conducting": {"300 K": [null, null, -73, null], "600 K": [null, null, -131, null], "900 K": [-556, -359, -174, null]}, "second": {"300 K": [null, null, -73, null], "600 K": [-503, -307, -131, null], "900 K": [-556, -359, -174, null]}, "third": {"300 K": [-413, -221, -73, null], "600 K": [-503, -307, -131, null], "900 K": [-556, -359, -173, null]}}, "conductivity_over_relaxation_time_1e18_per_ohm_m_s": {"300 K": [0.052, 0.52, 5.1, null], "600 K": [0.051, 0.51, 5.0, null], "900 K": [0.05, 0.5, 5.0, null]}, "conductivity_over_relaxation_time_by_axis_1e18_per_ohm_m_s": {"best conducting": {"300 K": [null, null, 5.1, null], "600 K": [null, null, 5.1, null], "900 K": [0.051, 0.51, 5.0, null]}, "second": {"300 K": [null, null, 5.0, null], "600 K": [0.051, 0.51, 5.0, null], "900 K": [0.05, 0.5, 4.9, null]}, "third": {"300 K": [0.052, 0.52, 5.0, null], "600 K": [0.051, 0.51, 5.0, null], "900 K": [0.05, 0.5, 4.9, null]}}, "fermi_level_above_the_conduction_band_bottom_eV": {"300 K": [-0.06, 0.01, 0.14, null], "600 K": [-0.17, -0.05, 0.13, null], "900 K": [-0.31, -0.12, 0.1, null]}, "conductivity_mass_in_electron_masses": {"300 K": [0.54, 0.54, 0.56, null], "600 K": [0.55, 0.55, 0.56, null], "900 K": [0.56, 0.56, 0.57, null]}, "seebeck_mass_in_electron_masses": {"300 K": [0.53, 0.54, 0.54, null], "600 K": [0.54, 0.54, 0.54, null], "900 K": [0.54, 0.54, 0.55, null]}, "highest_power_factor_over_relaxation_time_1e10_W_per_m_K2_s": {"300 K": 3.1, "600 K": 8.6, "900 K": 16}, "doping_at_that_power_factor_per_cm3": {"300 K": 4e+19, "600 K": 1e+20, "900 K": 2e+20}, "seebeck_coefficient_at_that_power_factor_microvolt_per_K": {"300 K": -129, "600 K": -131, "900 K": -134}, "gap_of_these_bands_eV": 8.63}, "ground_state": {"method": "r²SCAN", "program": "dft", "energy_above_hull_meV_per_atom": 5, "magnetic_order": "none"}, "notes_on_the_results": {"notes": ["The bands are r²SCAN's, corrected by a fit to HSE06's own levels at 36 k-points. Near the edges the fit misses a point that is left out of it by about 1 meV, on average.", "The bands have a gap of 8.63 eV, against a gap of 7.34 eV in r²SCAN with spin–orbit coupling.", "Within 0.3 eV of their bottom, the conduction bands have minima at Γ (one valley).", "The sums count the calculated bands' states within 1.2 eV of the band edges, with BoltzTraP2's limit on the Fermi function's argument (fd._FD_XMAX) set to 60. For the second set, our script finds the mean squared velocity at each energy in bins of 0.005 meV, on up to eight randomly shifted k-meshes.", "BoltzTraP2 interpolated the bands from 394 k-points that symmetry leaves distinct, and misses further points near the edges by about 1 meV. The crystal's lattice planes lie up to 9.2 Å apart, so each k-point near a band edge was put on a line of 12 across the zone, at right angles to those planes. As a check, the sums were repeated with lines of half as many, and with a Fourier series that is smoother from one line to the next, each time with other random shifts. That changes the given tables of Seebeck coefficients and conductivities by 5% or less, with a coefficient's size taken as at least 86 μV/K and at most 500. Any that it changes by over 5%, or doesn't give, is null, as is an axis's coefficient wherever its conductivity is. So is any mass or power factor that rests on one, or itself changes by over 10%, or whose best doping isn't settled.", "A Seebeck coefficient is also null where the Fermi level would lie over 0.5 eV beyond the gap, which wasn't calculated."]}, "run_times": {"this_property": ["r²SCAN+SOC single point with band energies, 4 runs (20 atoms, 24 k-points): from 18 s (bands at 6 k-points) to 54 s (bands at 86 k-points) on 16 vCPUs (AMD EPYC), summing to 2.3 min.", "Gaussian-process model of a hybrid's correction to the bands, 3 runs: 1 to 2 s each on 4 vCPUs (Intel Xeon), summing to 5 s.", "HSE06+SOC single point with band energies, 3 runs (20 atoms, 12 k-points, light settings): from 61 s (bands at 9 k-points) to 81 s (bands at 12 k-points) on 32 vCPUs (AMD EPYC), summing to 3.4 min.", "r²SCAN+SOC single point with band energies, 3 runs (20 atoms, 24 k-points): from 78 s (bands at 92 k-points) to 2.5 min (bands at 91 k-points) on 16 vCPUs (Intel Xeon), summing to 6.0 min.", "BoltzTraP2, band interpolation and Boltzmann transport, 3 runs (20 atoms, 34 bands): from 23 s to 42 s (both of those: 394 irreducible k-points) on 4 vCPUs (AMD EPYC), summing to 94 s.", "BoltzTraP2, band interpolation and search for valleys (20 atoms, 34 bands, 125 irreducible k-points): 4 s on 4 vCPUs (AMD EPYC).", "Together these used 4.1 vCPU-hours."]}}